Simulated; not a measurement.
{"formula": "Sr2InUO6", "space_group": "P2_1/c", "property": "altermagnetism and spin splitting", "method": {"name": "r²SCAN+U (U = 1 eV on uranium)", "program": "dft", "known_error": "Its classing of a given order agreed with a second analysis for all 137 antiferromagnets in our tests, and r²SCAN overstated the largest splitting by 40% in the one metal that we set against photoemission (Yang et al., arXiv:2405.12575)."}, "notes": ["These values belong to the calculated collinear order, which may well not be the real one, and another order would have others.", "The splittings leave out spin–orbit coupling, and are between each band and the same band of the other spin at its k-point. A mean splitting is over a mesh of 251 k-points that is skewed to keep off the planes where symmetry allows no splitting. Bands are paired in order of energy, which understates a splitting where they cross.", "The remaining notes are on the crystal's structure and ground state.", "The moments on uranium are the spins alone, without the orbital moment, which opposes the spin and is usually as large or larger. The real moments on uranium, and their order, may be quite different, or they may vanish.", "In our tests on UO₂, CeO₂ and CeF₃, the gap in r²SCAN+U was about 1 to 3 eV too narrow (against the measured gaps in Chen and Kaltsoyannis, J. Phys. Chem. C 126, 11426, 2022; Lukens et al., Chemical Science, 2023; and Itoh et al., Journal of Luminescence, 2009).", "With spin–orbit coupling a gap in r²SCAN+U is usually too narrow, so it needn't be nearer the real one than the gap without.", "r²SCAN+U can choose the wrong magnetic order, or give one to a crystal that really has none."], "caution": "The crystal's structure or ground state is in some doubt; see the notes after the results.", "structure": {"cell": {"a": 5.883, "b": 5.985, "c": 10.207, "beta": 124.99}, "sites": [["Sr", "4e", 0.2388, 0.0417, 0.749], ["In", "2a", 0, 0, 0], ["U", "2d", 0.5, 0, 0.5], ["O", "4e", 0.1624, 0.2053, 0.4545], ["O", "4e", 0.2467, 0.7098, 0.4515], ["O", "4e", 0.3405, 0.0291, 0.2515]], "relaxed_in": "r²SCAN+U (U = 1 eV on uranium)", "starting_structure": "a calculated one from the Alexandria database"}, "values": {"is_altermagnet": true, "largest_spin_moment_within_a_sphere_μB": 0.89, "wave_type": "d", "mean_splitting_in_the_top_1_eV_of_filled_states_eV": 0.0, "mean_splitting_in_the_bottom_1_eV_of_empty_states_eV": 0.006, "largest_splitting_in_those_filled_states_eV": 0.002, "is_clearly_below_other_sorts_of_order": false, "best_other_order_less_best_altermagnet_meV_per_magnetic_atom": -0.1}, "ground_state": {"method": "r²SCAN+U", "program": "dft", "energy_above_hull_meV_per_atom": 0, "magnetic_order": "antiferromagnetic", "kind_of_order_is_decided_in_this_method": false}, "notes_on_the_results": {"notes": ["In the calculated order, spins are parallel out to 5.88 Å, and opposed in all of the U–U pairs at 5.92 Å and in none at 5.98 Å. The real crystal's pattern can be another.", "It is an altermagnet, of d-wave type. No translation or inversion takes one spin's atoms to the other's, but a twofold screw rotation does. So the two spins' bands are split, with a sign that changes across two surfaces through Γ. Of the orders that were searched, the best that isn't an altermagnet lies within 0.5 meV per U of it, which is too close to rank. That compares the best order of each sort on the structure and k-points of the search's rougher runs, and so leaves out what each gains by relaxing. The two oppose about the same shares of the near pairs of spins, so a list of orders by those shares may show them as one. An order that alternates from cell to cell is no altermagnet. For each of the 7 distinct ways to double the cell, the one that is most like this order was also run, with no atom moved from this order's own relaxed structure. The lowest of those, which alternates across the (1 1 −1) planes, lies within 0.5 meV per U of it, which is too close to rank. The energy that is given for the best other order counts the lowest of the doubled cells too.", "The remaining notes are on the crystal's structure and ground state.", "The magnetic order is undecided, since the lowest states are too close to rank with confidence.", "The gap depends on the order: in r²SCAN+U and on the same k-points, another state, with a net moment of 1.0 μB per formula unit, has a gap that is 0.11 eV narrower."]}, "run_times": {"this_property": ["r²SCAN+U single point with band energies (20 atoms, 140 k-points, bands at 125 k-points, spin-polarised): 1.9 min on 16 vCPUs (Intel Xeon).", "r²SCAN+U single point, 8 runs (spin-polarised): from 25 s to 2.3 min (both of those: 40 atoms, 32 k-points) on 16 vCPUs, summing to 9.3 min.", "Together these used 3.0 vCPU-hours."]}}